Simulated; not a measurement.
{"formula": "Y2PdAl8", "space_group": "P4/mmm", "property": "optical response and colour of a metal", "method": {"name": "r²SCAN", "program": "dft", "known_error": "In our tests on 21 metals, its reflectance near 633 nm missed the measured one by 4 percentage points in the median, but by 19 to 28 in copper, TiN and AuAl₂, and in an earlier test by 38 in VN."}, "notes": ["The spectrum is that of independent particles, without local fields or spin–orbit coupling. The free electrons' damping isn't calculated, but taken as 0.1 eV. The transitions between bands are smeared by 0.1 eV, and their lifetimes, which would smooth peaks and dips, are left out.", "A reflectance is a flat surface's at normal incidence, and the colour is that of its mirror reflection in daylight. They and ε are means over polarisations. The film is free-standing and has that mean ε, and the sunlight is AM1.5G. The sphere is far smaller than the wavelength, and a value for a range is a mean over photon energy. The dip is the lowest clear local minimum from 390 to 750 nm, and its place is only rough.", "The lowest plasmon is taken as the first energy at which ε₁ rises through zero with an ε₂ under 2, or under 5 if that zero is sharp. The strongest peak of energy loss can lie far higher. Over 8 eV ε₁ often grazes zero, so the plasmon can be many eV wide, and another zero could have counted. Its energy hasn't been tested against measurement."], "values": {"unscreened_plasma_energy_of_free_electrons_eV": 5.0, "least_unscreened_plasma_energy_over_polarisations_eV": 3.14, "polarisation_of_plasmon_and_onset": "across c", "lowest_plasmon_eV": 15.18, "interband_onset_eV": null, "reflectance_percent": {"450 nm": 60, "550 nm": 57, "633 nm": 55, "650 nm": 54}, "permittivity_at_633_nm": {"ε1": 6.6, "ε2": 26}, "dip_in_reflectance": {"wavelength_nm": 690, "reflectance_percent": 53}, "interband_ε2": {"0.5 eV": 25, "0.75 eV": 18, "1 eV": 21, "1.25 eV": 24, "1.5 eV": 27, "2 eV": 26, "3 eV": 20, "5 eV": 8.3}, "colour_CIELAB": {"L*": 80, "a*": -1, "b*": -3, "C*": 3}, "sunlight_absorbed_by_an_opaque_piece_percent": 41, "daylight_through_a_10_nm_film_percent": 16, "width_of_hyperbolic_range_eV": 0.0, "absorption_of_a_small_sphere_in_water_um2_per_um3": {"400 to 700 nm": 10, "700 to 1350 nm": 5.2}, "mean_interband_ε2_from_800_to_2500_nm": 22}, "structure": {"cell": {"a": 4.285, "c": 11.123}, "sites": [["Y", "2g", 0, 0, 0.3115], ["Pd", "1a", 0, 0, 0], ["Al", "2e", 0, 0.5, 0.5], ["Al", "2h", 0.5, 0.5, 0.3034], ["Al", "4i", 0, 0.5, 0.1243]], "relaxed_in": "r²SCAN", "starting_structure": "a calculated one from the Alexandria database"}, "ground_state": {"method": "r²SCAN", "program": "dft", "energy_above_hull_meV_per_atom": 33, "magnetic_order": "none"}, "notes_on_the_results": {"notes": ["The free electrons' plasma energy is 5.00 eV (5.7 across c and 3.1 along c). The plasmon is given for light polarised across c, where the crystal conducts best. That polarisation's ε₁ first rises through zero at 1.08 eV, but with an ε₂ of 19 that is too damped to count as a plasmon. The lowest zero that is sharp, or has little loss, is the plasmon at 15.18 eV.", "Up to 8 eV, the mean ε₂ of the transitions between bands has a local peak of 27 at 2.3 eV. For light polarised across c, the ε₂ of the transitions between bands is already over 1 at 0.3 eV, the lowest energy that is looked at, so no onset is given. A clear window, in which it stays under 1 just above the plasmon, is looked for only where the plasmon lies under 5 eV.", "At 633 nm, depending on the polarisation, it reflects 56% across c and 52% along c, a contrast of 4 points.", "The absorption of a small sphere of it in water has no strong, clear peak between 0.5 and 5 eV, but rises to 63 μm² per μm³ by 5 eV. The sphere's plasmon needs ε₁ near −3.5 and a small ε₂.", "From 0.49 eV to 1.08 eV, ε₁ is negative for one polarisation and positive for another, and that is the widest of several such stretches. But to count as hyperbolic it has to be larger in size than ε₂ in both, and no such range is 0.05 eV wide. Within that stretch it comes nearest at 0.84 eV, where ε is −19 + 16i across c and 15 + 36i along c."]}, "run_times": {"this_property": ["r²SCAN single point with independent-particle optics (11 atoms, 294 k-points, 147-point k-mesh for the optics, 109 bands, k·p interpolation between the k-points): 49 s on 4 vCPUs (AMD EPYC)."]}}